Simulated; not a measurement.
{"formula": "WNiP2", "space_group": "P6_3/mmc", "property": "Seebeck coefficient against doping and temperature", "of": {"carriers": "electrons"}, "method": {"name": "Boltzmann equation at a constant relaxation time, on HSE06's bands with spin–orbit coupling, as our own script fitted them to its levels and r²SCAN's", "program": "The DFT code and BoltzTraP2 26.3.1", "known_error": "In our tests on five undoped semimetals at 300 K, it had the wrong sign in two, and missed the measured coefficients by 8 to 79 μV/K, while it gave another, Fe₂VAl, a false gap of about 1 eV. In later tests with the DFT code on ScAs and WSi₂, whose bands overlap by over 1 eV, it had the right signs, and missed their small coefficients by up to 7 μV/K. Our only test on a doped crystal whose bands overlap by over 0.1 eV in r²SCAN was Cu₃SbSe₄, which is really a semiconductor, and there it missed measured coefficients by up to 370 μV/K. Our checks add no k-points between the lines that a note describes, so a value can occasionally be off by several times what they show, above all where many bands cross near an edge, as in a supercell."}, "notes": ["Each mass is that of one parabolic band with as many electrons and the same conductivity or Seebeck coefficient. Those are of the electrons alone, and count the undoped crystal's own among them.", "The values without an axis are for grains of all orientations side by side.", "While one sign of carrier conducts, the coefficient depends on how the relaxation time changes with energy, and not on its length. The second set of values has scattering in proportion to the density of states, which in doped crystals missed measurements by more, nearly always falling short, and sometimes had the wrong sign. Among undoped semimetals it had the measured sign in CoSi, NbP, NbAs, TaAs and ScAs, but on r²SCAN's bands not in Fe₂VAl.", "Doping only moves the Fermi level in the static crystal's bands, which is crude at 10²¹ per cm³. Phonon drag and polarons are left out, and whether the crystal can be so doped or so heated isn't calculated."], "caution": "Some of these results are doubtful; see the notes after them.", "values": {"net_doping_per_cm3": [1e+18, 1e+19, 1e+20, 1e+21], "seebeck_coefficient_microvolt_per_K": {"300 K": [-2, -2, -2, -2], "600 K": [-6, -6, -6, -7], "900 K": [-8, -8, -8, -13]}, "seebeck_coefficient_with_scattering_by_density_of_states_microvolt_per_K": {"300 K": [4, 4, 4, 1], "600 K": [7, 7, 7, 3], "900 K": [10, 10, 9, 5]}, "seebeck_coefficient_by_axis_microvolt_per_K": {"a": {"300 K": [-10, -10, -10, -8], "600 K": [-19, -19, -19, -19], "900 K": [-26, -26, -27, -29]}, "c": {"300 K": [9, 10, 10, 12], "600 K": [17, 17, 17, 17], "900 K": [23, 23, 23, 20]}}, "conductivity_over_relaxation_time_1e18_per_ohm_m_s": {"300 K": [220, 220, 220, 230], "600 K": [220, 220, 220, 230], "900 K": [220, 220, 220, 230]}, "conductivity_over_relaxation_time_by_axis_1e18_per_ohm_m_s": {"a": {"300 K": [210, 210, 210, 230], "600 K": [210, 210, 210, 230], "900 K": [210, 210, 210, 230]}, "c": {"300 K": [250, 250, 250, 220], "600 K": [250, 250, 250, 230], "900 K": [250, 250, 250, 230]}}, "undoped_seebeck_coefficient_microvolt_per_K": {"300 K": -2, "600 K": -6, "900 K": -8}, "undoped_seebeck_coefficient_with_scattering_by_density_of_states_microvolt_per_K": {"300 K": 4, "600 K": 7, "900 K": 10}, "undoped_seebeck_coefficient_by_axis_microvolt_per_K": {"a": {"300 K": -10, "600 K": -19, "900 K": -26}, "c": {"300 K": 9, "600 K": 17, "900 K": 23}}, "undoped_conductivity_over_relaxation_time_1e18_per_ohm_m_s": {"300 K": 220, "600 K": 220, "900 K": 220}, "undoped_conductivity_over_relaxation_time_by_axis_1e18_per_ohm_m_s": {"a": {"300 K": 210, "600 K": 210, "900 K": 210}, "c": {"300 K": 250, "600 K": 250, "900 K": 250}}, "undoped_carriers_of_each_sign_per_cm3": {"300 K": 1.3e+21, "600 K": 1.4e+21, "900 K": 1.5e+21}, "fermi_level_above_the_conduction_band_bottom_eV": {"300 K": [0.33, 0.33, 0.34, 0.4], "600 K": [0.33, 0.33, 0.34, 0.4], "900 K": [0.32, 0.33, 0.33, 0.4]}, "conductivity_mass_in_electron_masses": {"300 K": [0.32, 0.32, 0.33, 0.38], "600 K": [0.34, 0.34, 0.35, 0.39], "900 K": [0.37, 0.37, 0.37, 0.41]}, "seebeck_mass_in_electron_masses": {"300 K": [1.1, 1.1, 1.1, 1.0], "600 K": [1.2, 1.2, 1.2, 1.2], "900 K": [1.2, 1.2, 1.2, 1.2]}, "highest_power_factor_over_relaxation_time_1e10_W_per_m_K2_s": {"300 K": null, "600 K": 1.1, "900 K": 3.7}, "doping_at_that_power_factor_per_cm3": {"300 K": null, "600 K": 1e+21, "900 K": 1e+21}, "seebeck_coefficient_at_that_power_factor_microvolt_per_K": {"300 K": null, "600 K": -7, "900 K": -13}, "overlap_of_these_bands_eV": 1.09}, "structure": {"cell": {"a": 3.331, "c": 11.174}, "sites": [["W", "2b", 0, 0, 0.25], ["Ni", "2a", 0, 0, 0], ["P", "4f", "1/3", "2/3", 0.1127]], "relaxed_in": "r²SCAN", "starting_structure": "a calculated one from the Materials Project"}, "ground_state": {"method": "r²SCAN", "program": "dft", "energy_above_hull_meV_per_atom": 0, "magnetic_order": "none"}, "notes_on_the_results": {"notes": ["The bands are r²SCAN's, corrected by a fit to HSE06's own levels at 62 k-points. Near the edges the fit misses a point that is left out of it by about 12 meV, on average.", "The bands have an overlap of 1.09 eV, against an overlap of 1.08 eV in r²SCAN with spin–orbit coupling. A narrow gap or an overlap can change much with the method, and these results with it. HSE06 was made self-consistent on a thin k-mesh, which can widen a narrow gap by about 0.05 eV.", "Within 0.3 eV of their bottom, the conduction bands have minima at a point near k = (0.19, 0.19, 0) (6 valleys). Here k is in the reciprocal axes of the conventional cell. Valleys with a barrier of under 15 meV between them count as one. Where two bands cross, the interpolation can make the crossing look like a valley.", "The sums count the calculated bands' states within 1.2 eV of the band edges, with BoltzTraP2's limit on the Fermi function's argument (fd._FD_XMAX) set to 60. For the second set, our script finds the mean squared velocity at each energy in bins of 0.005 meV, on up to eight randomly shifted k-meshes.", "BoltzTraP2 interpolated the bands from 3,401 k-points that symmetry leaves distinct, and misses further points in and around the overlap by about 1 meV. The crystal's lattice planes lie up to 11.2 Å apart, so each k-point near a band edge was put on a line of 16 across the zone, at right angles to those planes. As a check, the sums were repeated with lines of half as many, and with a Fourier series that is smoother from one line to the next, and on a coarser mesh of the interpolated bands, each time with other random shifts. That changes the given tables of Seebeck coefficients and conductivities by 2% or less, with a coefficient's size taken as at least 86 μV/K and at most 500. Any that it changes by over 5%, or doesn't give, is null, as is an axis's coefficient wherever its conductivity is. So is any mass or power factor that rests on one, or itself changes by over 10%, or whose best doping isn't settled.", "If the real crystal has a gap, even HSE06 may leave it too narrow or closed, since the structure was relaxed without one, which can move the bonds that set it.", "The undoped crystal's own electrons and holes change the coefficient by 10 μV/K or more up to 10²¹ per cm³ at 300 K, up to 10²¹ at 600 K and up to 10²¹ at 900 K, and the second set's often at heavier doping and lower temperature too. Those values hang on the overlap, and on giving electrons and holes the same relaxation time.", "The undoped values hang on the overlap, and the coefficient above all on the assumption that electrons and holes have the same relaxation time. At 300, 600 and 900 K the two sets disagree even in its sign, so the bands alone don't settle it.", "The highest power factor is sought among the dopings of 10¹⁷ to 10²¹ per cm³ that give the coefficient the carriers' own sign, and leave the Fermi level within 0.5 eV of the overlap. At 600 and 900 K it is still rising at one of those limits. At 600 and 900 K its coefficient is under 100 μV/K in size, so the carriers' own conduction of heat would leave a poor thermoelectric.", "The remaining notes are on the crystal's structure and ground state.", "Learned potentials relaxed some other structures of this formula and put them higher, and DFT didn't calculate them, so one may still be lower."]}, "run_times": {"this_property": ["r²SCAN+SOC single point with band energies, 29 runs (8 atoms, 588 k-points): from 10 s (bands at 10 k-points) to 69 s (bands at 155 k-points) on 16 vCPUs, summing to 12 min.", "Gaussian-process model of a hybrid's correction to the bands, 4 runs: 1 to 2 s each on 4 vCPUs, summing to 7 s.", "HSE06+SOC single point with band energies, 3 runs (8 atoms, 50 k-points, light settings): from 4.8 min (bands at 16 k-points) to 6.3 min (bands at 20 k-points) on 16 vCPUs (AMD EPYC), summing to 16 min.", "BoltzTraP2, band interpolation and Boltzmann transport, 3 runs (8 atoms, 8 bands): from 5.8 min to 9.1 min (both of those: 3,401 irreducible k-points) on 16 vCPUs, summing to 21 min.", "BoltzTraP2, band interpolation and Boltzmann transport (8 atoms, 8 bands, 3,401 irreducible k-points): 4.1 min on 4 vCPUs (AMD EPYC).", "BoltzTraP2, band interpolation and search for valleys (8 atoms, 8 bands, 775 irreducible k-points): 70 s on 4 vCPUs (AMD EPYC).", "Together these used 13 vCPU-hours."]}}